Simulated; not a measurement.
{"formula": "TaRu3", "space_group": "Pm-3m", "property": "shifts of the vibrations at Γ with pressure", "method": {"name": "harmonic modes at Γ, from force constants by perturbation theory in r²SCAN, in cells with 2% less and more volume, with the shape and atoms relaxed", "program": "The DFT code, with our own scripts for the modes and their slopes", "known_error": "In our only test on a metal, Sb, the slope was nearly twice the measured one, while in 14 insulators without moments, half of 62 measured slopes, all under 10 cm⁻¹ per GPa, were met within 0.4."}, "notes": ["A Grüneisen parameter is −d ln ν/d ln V, and a slope is that times the frequency over the bulk modulus, both at zero pressure and 0 K.", "In our tests, two codes' Grüneisen parameters differed by up to 0.15 for lines above 170 cm⁻¹, and mostly by up to 0.4 for those from 90 to 150, and none under 90 was compared. For a line near 90 cm⁻¹ that pressure softens fast, they were −5.9 and −4.4.", "In our tests on 20 non-magnetic metals in r²SCAN, 1.5 times the k-points along each axis changed the highest line's Grüneisen parameter by 3% or less in 18, and by 10 and 14% in the other two.", "The k-points can move a metal's low modes far: in our tests a denser mesh raised one by half in one metal, and made a large imaginary one real in another.", "The values leave out spin–orbit coupling."], "caution": "Some of these results are doubtful; see the notes after them.", "values": {"highest_mode_slope_cm-1_per_GPa": 2.0, "highest_mode_gruneisen_parameter": 3.01, "least_gruneisen_parameter_of_modes_from_50_cm-1": 2.8, "modes": [{"frequency_cm-1": 118, "symmetry": "T1u", "allowed_in": "infrared", "gruneisen_parameter": 3.4, "slope_cm-1_per_GPa": 1.3, "kinetic_energy_and_motion": "Ru 52%, Ta 48%"}, {"frequency_cm-1": 161, "symmetry": "T2u", "allowed_in": "neither Raman nor infrared", "gruneisen_parameter": 2.8, "slope_cm-1_per_GPa": 1.5, "kinetic_energy_and_motion": "Ru 100%"}, {"frequency_cm-1": 201, "symmetry": "T1u", "allowed_in": "infrared", "gruneisen_parameter": 3.01, "slope_cm-1_per_GPa": 2.0, "kinetic_energy_and_motion": "Ru 86%"}], "bulk_modulus_GPa": 298}, "structure": {"cell": {"a": 3.872}, "sites": [["Ta", "1a", 0, 0, 0], ["Ru", "3c", 0, 0.5, 0.5]], "relaxed_in": "r²SCAN", "starting_structure": "a calculated one from the Materials Project"}, "ground_state": {"method": "r²SCAN", "program": "dft", "energy_above_hull_meV_per_atom": 65, "magnetic_order": "none"}, "notes_on_the_results": {"notes": ["If it's really a metal, free electrons largely hide the infrared lines.", "A separate calculation of its harmonic spectrum, by frozen waves, found no imaginary mode at its own wavevectors."]}, "run_times": {"this_property": ["r²SCAN relaxation in a fixed cell, 3 runs (4 atoms, 3,456 k-points, 1 step): 8 to 10 s each on 4 vCPUs (AMD EPYC), summing to 27 s.", "r²SCAN DFPT Γ-point phonons with their ground state, 3 runs (4 atoms, 3,456 k-points): 1.8 to 2.6 min each on 16 vCPUs (AMD EPYC), summing to 6.6 min.", "Together these used 1.8 vCPU-hours."]}}